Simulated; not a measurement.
{"formula": "ZnNi2O4", "space_group": "P1", "property": "band gap", "method": {"name": "HSE06, without phonons or spin–orbit coupling", "program": "dft", "known_error": "In our tests on 44 magnetic insulators of 3d metals, HSE06 missed the measured gap, mostly an edge of absorption, by 0.7 eV on average, and was usually too wide."}, "notes": ["The least direct gap is taken within one spin.", "HSE06 can hold up moments and open a false gap in a compound that is really a metal, as many with one d electron or a mixed valence are.", "Coordinates of k are in the reciprocal axes of the conventional cell.", "The remaining notes are on the crystal's structure and ground state.", "r²SCAN+U can choose the wrong magnetic order, or give one to a crystal that really has none."], "structure": {"cell": {"a": 5.789, "b": 5.794, "c": 14.266, "alpha": 89.31, "beta": 89.94, "gamma": 59.99}, "sites": [["Zn", "1a", 0, 0, 0], ["Zn", "1a", -0.0086, 0.9941, 0.6167], ["Zn", "1a", 0.0009, 0.9852, 0.2354], ["Zn", "1a", 0.327, 0.3345, 0.3326], ["Zn", "1a", 0.6482, 0.6676, 0.6656], ["Zn", "1a", 0.646, 0.6518, 0.9021], ["Ni", "1a", -0.0024, 0.4931, 0.1179], ["Ni", "1a", 0.1485, 0.1601, 0.7858], ["Ni", "1a", 0.1481, 0.6595, 0.7848], ["Ni", "1a", 0.3232, 0.326, 0.9512], ["Ni", "1a", 0.3308, 0.8272, 0.4497], ["Ni", "1a", 0.3348, 0.3206, 0.5706], ["Ni", "1a", 0.4979, 0.4918, 0.1169], ["Ni", "1a", 0.4988, 0.9926, 0.1173], ["Ni", "1a", 0.6614, 0.6599, 0.2831], ["Ni", "1a", 0.6497, 0.1586, 0.7843], ["Ni", "1a", 0.8299, 0.8267, 0.449], ["Ni", "1a", 0.8305, 0.3277, 0.4493], ["O", "1a", -0.0028, 0.0053, 0.8635], ["O", "1a", 0.024, 0.9814, 0.3717], ["O", "1a", 0.0152, 0.4717, 0.8569], ["O", "1a", 0.1804, 0.1795, 0.0485], ["O", "1a", 0.1555, 0.6837, 0.5209], ["O", "1a", 0.1542, 0.1402, 0.5211], ["O", "1a", 0.1833, 0.629, 0.0448], ["O", "1a", 0.2863, 0.8461, 0.7156], ["O", "1a", 0.2972, 0.3114, 0.7054], ["O", "1a", 0.3461, 0.3386, 0.1956], ["O", "1a", 0.3646, 0.8032, 0.1875], ["O", "1a", 0.464, 0.0235, 0.8573], ["O", "1a", 0.4657, 0.4718, 0.8539], ["O", "1a", 0.5086, 0.5171, 0.3785], ["O", "1a", 0.5081, 0.9634, 0.3765], ["O", "1a", 0.6316, 0.1807, 0.0452], ["O", "1a", 0.6354, 0.6733, 0.5286], ["O", "1a", 0.6494, 0.6456, 0.0388], ["O", "1a", 0.6907, 0.1451, 0.5182], ["O", "1a", 0.8112, 0.3557, 0.1898], ["O", "1a", 0.8155, 0.8067, 0.1879], ["O", "1a", 0.8332, 0.2991, 0.7133], ["O", "1a", 0.8319, 0.8453, 0.7139], ["O", "1a", 0.9615, 0.5136, 0.3783]], "relaxed_in": "r²SCAN+U (U = 2.4 eV on Ni)", "starting_structure": "a calculated one from the Materials Project"}, "values": {"band_gap_eV": 1.21, "gap_type": "indirect", "valence_top_at": "Γ", "conduction_bottom_at": "zone-boundary point k = (0, 0.5, 0)", "least_direct_gap_eV": 1.35, "least_direct_gap_at": "zone-boundary point k = (0, 0.5, 0)", "sizes_of_the_largest_moments_within_atomic_spheres_μB": {"Ni": 1.69, "O": 0.16}}, "ground_state": {"method": "r²SCAN+U", "program": "dft", "energy_above_hull_meV_per_atom": 23, "band_gap_eV": 0.1, "magnetic_order": "ferrimagnetic"}, "notes_on_the_results": {"notes": ["Both edges belong to the majority spin.", "The remaining notes are on the crystal's structure and ground state.", "The crystal lies 23 meV per atom above another structure of this formula, one from the Materials Project in space group I4_1/a."]}, "run_times": {"this_property": ["HSE06 single point with band energies, 2 runs (42 atoms, 24 k-points, spin-polarised): 3.8 min (bands at 5 k-points) and 4.5 min (bands at 7 k-points) on 32 vCPUs (AMD EPYC)."]}}